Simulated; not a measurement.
{"formula": "CrNpMoO6", "space_group": "P-31c", "property": "relaxed structure and formation energy", "method": {"name": "r²SCAN+U (U = 1 eV on Cr and 2.7 eV on Mo)", "program": "dft", "known_error": "On oxides and halides with a U in our tests, it missed measured formation enthalpies by 0.03 eV per atom and volumes by 1% on average."}, "notes": ["A learned potential took the relaxation's first steps, and DFT finished it. No distortion of lower symmetry was looked for, except any that an order of spins or orbitals brings, so the crystal may be unstable against one.", "The values with spin–orbit coupling rest on a further run, with no atom moved and the spins started along c. All the others leave it out. With Pa to Cm we haven't tested the coupling's effect on the formation energy against measurement, and it can differ much between functionals and between programs.", "The hull is built from a list of measured and predicted phases of these elements, in the same method. Most of those were relaxed by a learned potential and then loosely by DFT, which in a few left the potential's cell as it was.", "The energies of the metals with a U, and of O₂, F₂ and Cl₂, each have a shift that is fitted to measured formation enthalpies.", "Through its 6 O, Cr shares edges with 3 Np, and corners with 6 Mo. Through its 6 O, Np shares edges with 3 Cr, and corners with 6 Mo. Through its 6 O, Mo shares corners with 6 Cr and 6 Np.", "The formation energy is relative to Cr's fitted energy, α-Np, Mo's fitted energy and O₂'s fitted energy.", "Our list of phases has no other structure of this formula, so none was compared.", "A partly filled 5f shell has several states in r²SCAN, and a calculation can end in one that is up to 0.1 eV per atom above the lowest, with another gap and another ranking of the magnetic orders.", "The moments on neptunium are the spins alone, without the orbital moment, which opposes the spin and is usually as large or larger. The real moments on neptunium, and their order, may be quite different, or they may vanish.", "Neptunium has no stable isotope, so this crystal is radioactive.", "r²SCAN+U can choose the wrong magnetic order, or give one to a crystal that really has none."], "structure": {"cell": {"a": 5.23, "c": 8.99}, "sites": [["Cr", "2c", "1/3", "2/3", 0.25], ["Np", "2d", "2/3", "1/3", 0.25], ["Mo", "2b", 0, 0, 0], ["O", "12i", 0.0142, 0.3467, 0.1309]], "relaxed_in": "r²SCAN+U (U = 1 eV on Cr and 2.7 eV on Mo)", "before_relaxation": {"source": "a calculated one from the Alexandria database", "space_group": "P-31c", "cell": {"a": 5.294, "c": 9.188}, "sites": [["Cr", "2c", "1/3", "2/3", 0.25], ["Np", "2d", "2/3", "1/3", 0.25], ["Mo", "2b", 0, 0, 0], ["O", "12i", 0.0089, 0.3448, 0.1319]]}}, "values": {"formation_energy_eV_per_atom": -2.586, "energy_above_hull_meV_per_atom": 116, "band_gap_eV": 1.13, "gap_is_direct": false, "least_direct_gap_eV": 1.23, "density_g_per_cm3": 7.5, "volume_Å3_per_atom": 11.83, "magnetic_order": "ferromagnetic", "kind_of_order_is_decided_in_this_method": true, "net_moment_μB_per_formula_unit": 7.0, "formation_energy_with_spin_orbit_eV_per_atom": -2.614, "band_gap_with_spin_orbit_eV": 1.1, "dimensions_of_bonding": 3, "is_polar": false, "nearest_neighbours_Å": {"Cr–O": 1.98, "Np–O": 2.08, "Mo–O": 2.13}, "neighbours": {"Cr": "6 O at 1.98 Å [CrO₆ octahedron, angles 86 to 94°]", "Np": "6 O at 2.08 Å [NpO₆ octahedron, angles 82 to 96°]", "Mo": "6 O at 2.13 Å [MoO₆ octahedron]", "O": "1 Cr at 1.98 Å, 1 Np at 2.08 Å and 1 Mo at 2.13 Å"}, "shortest_distances_of_other_pairs_Å": {"Cr–Np": 3.02, "Cr–Mo": 3.76, "Np–Mo": 3.76}, "lowest_mixture_of_other_formulas": [{"formula": "CrMoO4", "space_group": "Cmmm", "share_of_atoms": 0.667, "formation_energy_eV_per_atom": -2.16, "structure_is_from": "the Materials Project"}, {"formula": "NpO2", "space_group": "Fm-3m", "share_of_atoms": 0.333, "formation_energy_eV_per_atom": -3.787, "structure_is_from": "the Materials Project"}], "energy_above_that_mixture_meV_per_atom": 116}, "notes_on_the_results": {"notes": ["Occupations of the d shells' natural orbitals, out of 1 for each spin, with U = 1 eV on Cr and 2.7 eV on Mo: Cr, majority 0.96 × 2, 0.95, 0.34 × 2 and minority 0.24 × 2, 0.09 × 3; Mo, majority 0.95, 0.94 × 2, 0.30 × 2 and minority 0.24 × 2, 0.09 × 3.", "The band gap is indirect, from a point near k = (0.34, 0.32, 0.45) to M. Both edges of the gap belong to the majority spin. The least direct gap within one spin lies at a point near k = (0.34, 0.3, 0.38). r²SCAN puts the filled 5f levels of neptunium too high and the empty ones too low, so the real gap may be much wider than r²SCAN's, as it was by 1.5 to 2 eV in our tests of three dioxides. Here k is in the reciprocal axes of the conventional cell."]}, "run_times": {"relaxation_and_ground_state": ["The learned potential PET-OMat, first guess at the structure, which DFT may not use (18 atoms): 7 s on 4 vCPUs (AMD EPYC).", "r²SCAN+U single point, 9 runs (18 atoms, 48 k-points): from 17 s (light settings) to 53 s (spin-polarised) on 4 vCPUs (Intel Xeon), summing to 5.5 min.", "r²SCAN+U single point, 25 runs (spin-polarised): from 11 s (36 atoms, 24 k-points, light settings) to 7.0 min (72 atoms, 48 k-points) on 16 vCPUs, summing to 25 min.", "r²SCAN+U relaxation, 3 runs (spin-polarised): from 43 s (18 atoms, 48 k-points, 5 steps) to 5.5 min (72 atoms, 12 k-points, 6 steps) on 16 vCPUs (Intel Xeon), summing to 7.0 min.", "r²SCAN+U single point with band energies, 3 runs (18 atoms, 192 k-points, spin-polarised): from 28 s (bands at 19 k-points) to 35 s (bands at 21 k-points) on 16 vCPUs (Intel Xeon), summing to 94 s.", "r²SCAN+U single point with band energies (18 atoms, 48 k-points, bands at 17 k-points, spin-polarised): 48 s on 4 vCPUs (Intel Xeon).", "r²SCAN+U+SOC single point with band energies (18 atoms, 48 k-points, bands at 17 k-points): 1.7 min on 16 vCPUs (Intel Xeon).", "Together these used 9.8 vCPU-hours."]}}